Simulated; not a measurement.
{"formula": "Li3DySb2", "space_group": "P-3m1", "property": "Seebeck coefficient against doping and temperature", "of": {"carriers": "holes"}, "method": {"name": "Boltzmann equation at a constant relaxation time, on HSE06's bands without spin–orbit coupling, as our own script fitted them to its levels and r²SCAN's", "program": "Our DFT code and BoltzTraP2 26.3.1", "known_error": "In our tests on five undoped semimetals at 300 K, it had the wrong sign in two, and missed the measured coefficients by 8 to 79 μV/K, while it gave another, Fe₂VAl, a false gap of about 1 eV. In later tests with our DFT code on ScAs and WSi₂, whose bands overlap by over 1 eV, it had the right signs, and missed their small coefficients by up to 7 μV/K. Our only test on a doped crystal whose bands overlap by over 0.1 eV in r²SCAN was Cu₃SbSe₄, which is really a semiconductor, and there it missed measured coefficients by up to 370 μV/K. Those tests were with spin–orbit coupling."}, "notes": ["BoltzTraP2 interpolated the bands from 229 k-points that symmetry leaves distinct, and misses further points near the edges by about 3 meV.", "Each mass is that of one parabolic band with as many holes and the same conductivity or Seebeck coefficient. Those are of the holes alone, and count the undoped crystal's own among them.", "The values without an axis are for grains of all orientations side by side.", "While one sign of carrier conducts, the coefficient depends on how the relaxation time changes with energy, and not on its length. The second set of values has scattering in proportion to the density of states, which in doped crystals missed measurements by more, nearly always falling short, and sometimes had the wrong sign.", "Doping only moves the Fermi level in the static crystal's bands, which is crude at 10²¹ per cm³. Phonon drag and polarons are left out, and whether the crystal can be so doped or so heated isn't calculated.", "The remaining notes are on the crystal's structure and ground state.", "Dy is calculated as trivalent, with its 4f electrons held in the core, so their moment and levels are left out. Its PAW file is pslibrary's, regenerated with an added f projector that was set by agreement with VASP.", "The ground state's values with spin–orbit coupling are our DFT code's without it, plus the changes that VASP finds in r²SCAN, since our DFT code can't add it with our PAW files that hold 4f electrons in the core."], "caution": "Some of these results are doubtful; see the notes after them.", "values": {"net_doping_per_cm3": [1e+18, 1e+19, 1e+20, 1e+21], "seebeck_coefficient_microvolt_per_K": {"300 K": [143, 169, 48, null], "600 K": [6, 101, 93, null], "900 K": [-7, 30, 123, null]}, "seebeck_coefficient_with_scattering_by_density_of_states_microvolt_per_K": {"300 K": [220, 129, 27, null], "600 K": [134, 143, 54, null], "900 K": [110, 115, 75, null]}, "seebeck_coefficient_by_axis_microvolt_per_K": {"a": {"300 K": [-78, 170, 59, null], "600 K": [-171, -40, 113, null], "900 K": [-153, -109, 138, null]}, "c": {"300 K": [254, 168, 44, null], "600 K": [155, 177, 84, null], "900 K": [136, 146, 115, null]}}, "conductivity_over_relaxation_time_1e18_per_ohm_m_s": {"300 K": [0.24, 1.2, 11, null], "600 K": [1.7, 2.0, 10, null], "900 K": [4.3, 4.5, 10, null]}, "conductivity_over_relaxation_time_by_axis_1e18_per_ohm_m_s": {"a": {"300 K": [0.12, 0.42, 4.5, null], "600 K": [1.2, 1.1, 4.6, null], "900 K": [3.2, 3.0, 5.2, null]}, "c": {"300 K": [0.49, 2.9, 23, null], "600 K": [2.8, 4.0, 22, null], "900 K": [6.5, 7.3, 21, null]}}, "undoped_seebeck_coefficient_microvolt_per_K": {"300 K": 5, "600 K": -7, "900 K": -12}, "undoped_seebeck_coefficient_with_scattering_by_density_of_states_microvolt_per_K": {"300 K": 189, "600 K": 131, "900 K": 110}, "undoped_seebeck_coefficient_by_axis_microvolt_per_K": {"a": {"300 K": -239, "600 K": -183, "900 K": -157}, "c": {"300 K": 203, "600 K": 150, "900 K": 134}}, "undoped_conductivity_over_relaxation_time_1e18_per_ohm_m_s": {"300 K": 0.2, "600 K": 1.7, "900 K": 4.3}, "undoped_conductivity_over_relaxation_time_by_axis_1e18_per_ohm_m_s": {"a": {"300 K": 0.14, "600 K": 1.2, "900 K": 3.3}, "c": {"300 K": 0.34, "600 K": 2.7, "900 K": 6.5}}, "undoped_carriers_of_each_sign_per_cm3": {"300 K": 9.3e+17, "600 K": 8.5e+18, "900 K": 2.4e+19}, "fermi_level_below_the_valence_band_top_eV": {"300 K": [-0.03, 0.03, 0.21, null], "600 K": [-0.02, 0.01, 0.2, null], "900 K": [0.0, 0.02, 0.18, null]}, "conductivity_mass_in_electron_masses": {"300 K": [0.23, 0.23, 0.27, null], "600 K": [0.24, 0.25, 0.27, null], "900 K": [0.27, 0.27, 0.29, null]}, "seebeck_mass_in_electron_masses": {"300 K": [0.35, 0.35, 0.35, null], "600 K": [0.35, 0.35, 0.36, null], "900 K": [0.37, 0.37, 0.39, null]}, "highest_power_factor_over_relaxation_time_1e10_W_per_m_K2_s": {"300 K": 3.7, "600 K": 13, "900 K": 28}, "doping_at_that_power_factor_per_cm3": {"300 K": 2e+19, "600 K": 5e+20, "900 K": 5e+20}, "seebeck_coefficient_at_that_power_factor_microvolt_per_K": {"300 K": 130, "600 K": 57, "900 K": 81}, "with_a_coefficient_of_at_least_100_microvolt_per_K": {"highest_power_factor_over_relaxation_time_1e10_W_per_m_K2_s": {"600 K": 9.1, "900 K": 20}, "doping_at_that_power_factor_per_cm3": {"600 K": 7e+19, "900 K": 2e+20}, "seebeck_coefficient_at_that_power_factor_microvolt_per_K": {"600 K": 110, "900 K": 101}}, "gap_of_these_bands_eV": 0.12}, "structure": {"cell": {"a": 4.527, "c": 7.172}, "sites": [["Li", "1a", 0, 0, 0], ["Li", "2d", "1/3", "2/3", 0.1475], ["Dy", "1b", 0, 0, 0.5], ["Sb", "2d", "1/3", "2/3", 0.7479]], "relaxed_in": "r²SCAN", "starting_structure": "a calculated one from the Materials Project"}, "ground_state": {"method": "r²SCAN", "program": "our DFT code", "energy_above_hull_meV_per_atom": 0, "magnetic_order_without_4f_moments": "none"}, "notes_on_the_results": {"notes": ["The bands are r²SCAN's, corrected by a fit to HSE06's own levels at 60 k-points. Near the edges the fit misses a point that is left out of it by about 1 meV, on average.", "The bands have a gap of 0.12 eV, against a gap of 0.01 eV in r²SCAN. A narrow gap or an overlap can change much with the method, and these results with it. The 4f electrons of Dy are held in the core. That leaves out their moments, which would scatter the carriers, and their levels, which may lie in the gap and trap them.", "Within 0.3 eV of their top, the valence bands have maxima at Γ (one valley).", "These bands leave out spin–orbit coupling, which our DFT code can't give with the PAW files that we made to hold 4f in the core. It would change the coefficient wherever it splits or moves a band's edge. In VASP's r²SCAN, the bands have an overlap of 0.11 eV with it, and a gap or overlap of under 0.05 eV without.", "If the real crystal has a gap, even HSE06 may leave it too narrow or closed, since the structure was relaxed without one, which can move the bonds that set it.", "The undoped crystal's own electrons and holes change the coefficient by 10 μV/K or more up to 10¹⁸ per cm³ at 300 K, up to 10¹⁹ at 600 K and up to 10²⁰ at 900 K, and the second set's often at heavier doping and lower temperature too. Those values, of which some even have their sign reversed, hang on the gap, and on giving electrons and holes the same relaxation time.", "The undoped values hang on the gap, and the coefficient above all on the assumption that electrons and holes have the same relaxation time. At 600 and 900 K the two sets disagree even in its sign, so the bands alone don't settle it.", "A null Seebeck coefficient at one doping is where the Fermi level would lie over 0.5 eV beyond the gap, which wasn't calculated.", "The highest power factor is sought among the dopings of 10¹⁷ to 10²¹ per cm³ that give the coefficient the carriers' own sign, and leave the Fermi level within 0.5 eV of the gap. At 600 and 900 K it is still rising at one of those limits. At 600 and 900 K its coefficient is under 100 μV/K in size, so the carriers' own conduction of heat would leave a poor thermoelectric.", "The remaining notes are on the crystal's structure and ground state.", "The ground state's bands, in r²SCAN, touch or overlap only slightly, and that functional can close a real gap."]}, "run_times": {"this_property": ["Our DFT code, r²SCAN single point with band energies, 5 runs (6 atoms, 450 k-points): from 8 s (bands at 12 k-points) to 11 s (bands at 128 k-points) on 4 vCPUs (AMD EPYC), summing to 47 s.", "Gaussian-process model of a hybrid's correction to the bands, 3 runs: 1 to 2 s each on 4 vCPUs (AMD EPYC), summing to 4 s.", "Our DFT code, HSE06 single point with band energies, 2 runs (6 atoms, 75 k-points, light settings): 91 s (bands at 20 k-points) and 1.7 min (bands at 28 k-points) on 16 vCPUs (AMD EPYC).", "BoltzTraP2, band interpolation and Boltzmann transport (6 atoms, 5 bands, 229 irreducible k-points): 30 s on 4 vCPUs (AMD EPYC).", "BoltzTraP2, band interpolation and search for valleys (6 atoms, 5 bands, 229 irreducible k-points): 21 s on 4 vCPUs (AMD EPYC).", "Together these used 58 vCPU-minutes."]}}